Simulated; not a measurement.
{"fragment": "CH2CHCHCH2", "formula": "C4H6", "face": "TiN(100)", "about": "Part of a network of reactions for the thermal atomic layer deposition of TiN on itself. The slab was cut from the crystal at rev-vdW-DF2's lattice (a = 4.230 Å), and is 6.4 Å thick, with its lowest 50% of atoms held and N and Ti outermost. In rev-vdW-DF2 it had the lowest surface energy of 6 endings with the film's own formula, of 6 low-index faces that aren't polar, each in its smallest cell. In rev-vdW-DF2's tests of this slab with Cl, CO and an adatom, a finer k-mesh than the energies' moved an energy of adsorption by up to 0.03 eV (1.4%), a wider cell (where the site was the same) by 0.010 eV (0.5%), and more held layers by 0.12 eV (6.2%), where the percentages are of those energies' mean size. Its low work function can bring the program's warning of density in the vacuum, but 7.5 Å more vacuum moved the energies of NH₃, NH₂ and Br by under 0.001 eV (0.1% of their binding). Vibrations are taken on a rigid slab, so by the reduced mass the stretch of a bond to one of its N, other than H's, can be a quarter or more too low.", "method": "Plane-wave PAW DFT. rev-vdW-DF2 made the structures and vibrations, from starts that learned potentials proposed, and r²SCAN+rVV10, optB88-vdW and RPBE are single points on those structures. optB88-vdW is close kin to rev-vdW-DF2, so their agreement shows little, and RPBE has no dispersion, so it binds large fragments too weakly. A star marks what is adsorbed. Each fragment is alone in its cell on a clean face, where a film that grows is crowded and rough. Energies are electronic, with no zero-point energy unless they say so. The slab is Ti48N48, with its lowest 48 atoms held, in a cell of 1.07 nm² by 22.5 Å, with a dipole correction. Its k-mesh is 2×2 shifted for structures and 3×3 for energies, which are extrapolated from a Gaussian smearing of 0.2 eV. Each energy had a search for lower electronic states. rev-vdW-DF2's also tested for a magnet, and the other methods have spin only where it found one. Free molecules and solids were relaxed in rev-vdW-DF2 too, in cells and meshes of their own, and each method has one cutoff for them and the slab. Atoms count as bonded within 1.22 times the sum of their covalent radii plus 0.1 Å, and hollows of different stacking aren't told apart. Wavenumbers are with the slab held still, so by the reduced mass the stretch of a bond to one of its atoms is too low, by up to about half where that atom is much the lighter.", "search": "The learned potential PET-MAD relaxed 112 starts, which were made by docking it at random sites. It then tried 64 changes to the lowest. Another learned potential relaxed 144 more starts. DFT relaxed 5 of the proposed structures.", "known_errors": ["Against 9 binding energies of H, O and small molecules on Ru, Rh and Ir, derived from measurements, the mean absolute error was 0.33 eV (29% of the mean size) in rev-vdW-DF2, 0.49 (43%) in r²SCAN+rVV10, 0.33 (29%) in optB88-vdW and 0.29 (25%) in RPBE. In rev-vdW-DF2, all of them were too strong. RPBE's error is mostly that of NH₃ and two alkanes, which it binds too weakly or not at all. In rev-vdW-DF2, 7 differences between them of over 0.2 eV (0.61 on average) were 25% off, and 100% had the right sign. So rev-vdW-DF2 missed our pass mark (0.2 eV and 25%, with differences under 50% off and 85% right in sign). Trends between faces are barely tested. No measured case had a halogen, a precursor or a large ligand, or was on Mo or a compound.", "A random 75 early fragments were searched again, about three times as hard and from another seed. In rev-vdW-DF2 that found a state over 0.1 eV lower (3% of a mean formation energy) in 6 of them, by at most 0.8 eV. The larger ones among them had had about 50 to 65 starts on PET-MAD, where later ones have 112."], "adsorption_energy_eV": {"reaction": "CH2CHCHCH2(g) → CH2CHCHCH2*", "rev-vdW-DF2": -1.1, "r²SCAN+rVV10": -1.55, "optB88-vdW": -1.24, "RPBE": -0.06, "range": "1.49 eV, 151% of their mean size (0.45 eV without RPBE)", "signs": "agree"}, "formation_energy_eV": {"reaction": "4 CH4(g) → CH2CHCHCH2* + 5 H2(g)", "rev-vdW-DF2": 3.67, "r²SCAN+rVV10": 3.8, "optB88-vdW": 3.46, "RPBE": 5.01, "range": "1.55 eV, 39% of their mean size (0.34 eV without RPBE)", "signs": "agree"}, "desorption": {"about": "Whole, by detailed balance with an ideal gas, assuming that every collision sticks with no barrier, on 15 sites a nm². It may react sooner. The adsorbate's atoms vibrate harmonically on a rigid slab, with imaginary modes and those under 50 cm⁻¹ raised to that, which understates the entropy of what is loosely bound.", "°C": [200, 300, 400], "rev-vdW-DF2_zero_point_change_on_adsorbing_eV": -0.01, "free_energy_of_adsorption_at_10_Pa_eV": {"rev-vdW-DF2": [0.22, 0.5, 0.77], "r²SCAN+rVV10": [-0.22, 0.05, 0.33], "optB88-vdW": [0.08, 0.36, 0.63]}, "log10_rate_constant_per_s": {"rev-vdW-DF2": [6.4, 8.4, 9.7], "r²SCAN+rVV10": [1.7, 4.5, 6.4], "optB88-vdW": [4.9, 7.1, 8.7], "range": [4.7, 3.9, 3.3]}, "unbound_at_this_structure_or_too_weakly_bound_for_a_rate_in": ["RPBE"]}, "in_rev-vdW-DF2": {"bonded": "C to 1 Ti (×2)", "bonds_to_the_slab_Å": {"C1–Ti(s)": [2.25], "C8–Ti(s)": [2.25]}, "own_bonds_Å": {"C1–C4": 1.46, "C4–C6": 1.38, "C6–C8": 1.46}, "bader_charge_e": -0.94, "bader_charges_e": {"C1": -0.31, "C4": -0.11, "C6": -0.11, "C8": -0.31}, "work_function_eV": {"clean": 3.17, "with_it": 3.79}, "d_band_centre_of_the_bonded_atoms_when_clean_eV": 0.79, "largest_move_of_a_slab_atom_Å": 0.22, "wavenumbers_cm-1": "105 113 125 249 288 307 361 503 529 561 624 751 868 873 900 921 1016 1031 1140 1235 1355 1402 1414 1508 2931 2936 2985 2991 3006 3024", "poses_and_their_eV_above_it_on_the_structures_mesh": [["C to 1 Ti (×2)", 0.0], ["C to 1 Ti (×4)", 0.12], ["C to 1 Ti (×4)", 0.29]], "structure_Å": "C1 0.00 0.00 2.26; H2 -0.86 -0.61 2.56; H3 -0.04 0.97 2.77; C4 1.29 -0.67 2.41; H5 2.15 -0.02 2.60; C6 1.56 -2.03 2.41; H7 2.61 -2.30 2.61; C8 0.63 -3.14 2.26; H9 0.96 -4.06 2.77; H10 -0.41 -2.91 2.56; Ti(s) -0.26 0.46 0.07; Ti(s) 0.56 -3.66 0.07"}, "run_times": ["a search for a fragment's poses with the learned potential PET-MAD (106 atoms): 380 s on 16 vCPUs (AMD EPYC).", "relaxations with a learned potential, and not DFT (106 atoms): 18 s on one shared H100.", "rev-vdW-DF2 relaxation of a slab, 6 runs (96 to 106 atoms): 72 to 394 s each on 16 vCPUs (AMD EPYC, Intel Xeon).", "rev-vdW-DF2 single point on a slab, with a search for lower electronic states, 3 runs (96 to 106 atoms): 50 to 517 s each on 16 vCPUs (AMD EPYC, Intel Xeon).", "r²SCAN+rVV10 single point on a slab, with a search for lower electronic states, 2 runs (96 to 106 atoms): 131 to 185 s each on 16 vCPUs (AMD EPYC, Intel Xeon).", "optB88-vdW single point on a slab, with a search for lower electronic states, 2 runs (96 to 106 atoms): 105 to 135 s each on 16 vCPUs (Intel Xeon).", "RPBE single point on a slab, with a search for lower electronic states, 2 runs (96 to 106 atoms): 47 to 98 s each on 16 vCPUs (Intel Xeon).", "rev-vdW-DF2 force constants of an adsorbate by finite differences in the DFT code, 2 runs (106 atoms): 539 to 1,322 s each on 16 vCPUs (AMD EPYC, Intel Xeon)."]}